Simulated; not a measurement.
{"molecule": "InH(OiPr)", "what": "The cross section and rate for the ionisation of hydrido(isopropoxo)indium by electrons, with its polarisability, in the gas", "formula": "C3H8InO", "ligands": {"OiPr": "isopropoxo"}, "about": "Each species is calculated as one molecule in vacuum, in its lowest form found. Molecules are chosen to fill series, and some have never been made.", "series": ["The ions of MH(OiPr), in the gas", "The ions of In(OiPr)X, in the gas", "The ions of InHX, in the gas", "The ions of InHₙ(OiPr), in the gas", "The ions of InH₂₋ₙ(OiPr)ₙ, in the gas"], "method": {"structure": "The lowest form found of the neutral, a doublet, from starts that the learned potential OrbMol-v2 proposed. It was relaxed in ωB97X-D3(BJ), in PySCF.", "cross_section": "The binary-encounter-Bethe (BEB) model of Kim and Rudd (Phys. Rev. A 50, 3954), a formula with no fitted constant, on the binding and kinetic energies of Hartree–Fock orbitals from PySCF 2.15.1. Those are in def2-TZVP. The level with the largest share (99%) of the orbital that ωB97X-D3(BJ)'s ion lacks is moved to ωB97M-V's vertical ionisation energy, as is any that lies above that, and the others keep Hartree–Fock's energies, which are often too deep. The rates depend strongly on those levels, so they're rougher than the peak. It's the total over all the ions that a collision gives, but leaves out excitation followed by autoionisation. Orbitals of like energies are listed together. Atoms beyond Ne have that basis uncontracted, and SBKJC core potentials, after Huo and Kim (Chem. Phys. Lett. 319, 576). Ionisation from those cores is left out.", "on_G₀W₀'s_levels": "The same sum, on ωB97X-D3(BJ)'s orbitals in that basis, with their binding energies from PySCF's G₀W₀ (density-fitted, by analytic continuation), and with no level moved. Each estimates a band of the photoelectron spectrum, without spin–orbit coupling, though beyond about 20 eV a real band often breaks up into satellites. Levels that DFT puts deeper than 40 eV only keep DFT's energies, and are marked so. A level's make-up is Löwdin's, in the free atoms' orbitals. Each spin has levels of its own, which only roughly stand for the ion's multiplets.", "dipole_and_polarisability": "ωB97M-V without its VV10 term, in PySCF, with all electrons in x2c-TZVPPall and diffuse functions. The polarisability is the electronic part alone, from the dipole in small static fields."}, "checks_against_measurements": ["On 13 measured peak cross sections of main-group molecules (etchants, CO2 and halides of Si, Ga, Ge and Sn), BEB on Hartree–Fock's levels is off by a mean of 1.54 Å² (20.6%), and it misses the limits that were set beforehand (20% in values, 50% in their differences, and 85% of those with the right sign). Its mean signed error is -9.8%, and its largest is 3.71 Å². Its differences between related molecules are 38% off, and 10 of the 11 that are clearly not zero have the right sign. On those 13, BEB on G₀W₀'s levels is off by 22.7%, and misses the limits too. On 7 more (alcohols, oxides of nitrogen and C2H2), which are too few to judge, the two are off by 12.5% and 20.6%, or 16.1% and 19.5% with a rough value for SiMe4.", "The rates, and the cross sections away from the peak, aren't checked.", "On 240 measured photoelectron bands up to 20 eV, of 50 small closed-shell molecules with no metal (matched in order), G₀W₀ is off by a mean of 0.24 eV (1.6%) and at most 1.0 eV, which passes the limit of 3% that was set beforehand. On 58 measured first bands of closed shells, many with heavy atoms, G₀W₀ is off by a mean of 0.15 eV (1.3%) and at most 0.5 eV, which passes the limit of 3% that was set beforehand. Radicals' aren't checked.", "On 16 measured polarisabilities (of hydrides, halides, three metallocenes and OsO4), ωB97M-V is off by a mean of 0.31 Å³ (3.6%), which passes the limit of 6% that was set beforehand, as do its trends. It had no case like this one, so this counts as unchecked."], "vertical_ionisation_energy_eV": {"ωB97M-V": 7.7, "PBE0-D3(BJ)": 7.63, "r²SCAN-D4": 7.62, "B2GP-PLYP-D3(BJ)": 7.62, "CCSD(T)": 7.61}, "Hartree–Fock_orbitals_[binding_eV,kinetic_eV,electrons]": [[8.2, 23.5, 1, "moved to the ionisation energy"], [10.6, 42.6, 1], [11.1, 54.5, 2], [11.6, 42.4, 1], [12.0, 30.3, 1], [13.1, 33.9, 1], [13.5, 34.3, 3], [13.8, 33.9, 1], [14.5, 34.9, 1], [14.6, 26.8, 2], [15.0, 30.0, 1], [15.9, 33.5, 2], [16.4, 35.2, 2], [17.2, 30.4, 2], [21.1, 40.0, 2], [25.3, 35.1, 2], [27.3, 78.4, 2], [28.0, 121.7, 8], [28.4, 84.3, 2], [35.2, 68.0, 2], [97.5, 89.6, 6], [144.7, 59.7, 2], [305.6, 436.0, 6], [558.0, 794.5, 2]], "BEB_cross_section_Å²": {"8 eV": 0.0437, "10 eV": 0.349, "12 eV": 0.769, "15 eV": 1.98, "20 eV": 4.86, "30 eV": 9.04, "50 eV": 12.8, "70 eV": 13.8, "100 eV": 13.6, "200 eV": 11.1, "500 eV": 6.76, "1000 eV": 4.17}, "its_peak": {"eV": 78, "Å²": 13.9}, "BEB_rate_coefficient_for_Maxwellian_electrons_m³_per_s": {"kT = 2 eV": {"value": 4.8e-16, "with_the_methods'_highest_and_lowest_ionisation_energies": [4.8e-16, 5.1e-16]}, "kT = 3 eV": {"value": 3.1e-15, "with_the_methods'_highest_and_lowest_ionisation_energies": [3.1e-15, 3.2e-15]}, "kT = 5 eV": {"value": 1.8e-14, "with_the_methods'_highest_and_lowest_ionisation_energies": [1.8e-14, 1.9e-14]}, "kT = 10 eV": {"value": 9.3e-14, "with_the_methods'_highest_and_lowest_ionisation_energies": [9.3e-14, 9.4e-14]}}, "on_G₀W₀'s_levels": {"G₀W₀_levels_[binding_eV,kinetic_eV,electrons,make-up]": [[7.8, 27.8, 1, "31% In 5p, 29% In 5s"], [9.7, 47.2, 1, "53% O 2p, 20% H 1s"], [9.7, 57.3, 2, "70% O 2p"], [10.4, 44.8, 1, "44% O 2p, 23% H 1s"], [11.6, 34.5, 1, "33% H 1s, 21% In 5s"], [12.2, 39.4, 1, "32% H 1s, 27% O 2p"], [12.7, 33.5, 4, "51% C 2p, 34% H 1s"], [13.7, 31.5, 1, "37% C 2p, 28% H 1s"], [13.9, 27.5, 3, "51% C 2p, 36% H 1s"], [14.6, 32.6, 2, "64% C 2p"], [15.2, 36.1, 2, "44% C 2p, 23% O 2p"], [15.9, 30.7, 2, "58% C 2p, 22% H 1s"], [18.9, 41.4, 2, "26% H 1s, 26% C 2p"], [22.4, 36.2, 2, "48% C 2s, 33% H 1s"], [23.8, 95.1, 2, "62% In 4d"], [24.6, 120.2, 8, "98% In 4d"], [24.7, 66.1, 1, "35% C 2s, 33% In 4d"], [24.7, 67.2, 1, "35% In 4d, 34% C 2s"], [29.6, 67.7, 2, "60% O 2s"], [85.1, 89.9, 6, "100% In 4p", "DFT's"], [128.2, 60.5, 2, "100% In 4s", "DFT's"], [279.7, 435.5, 6, "99% C 1s", "DFT's"], [521.9, 793.9, 2, "100% O 1s", "DFT's"]], "BEB_cross_section_Å²": {"8 eV": 0.0218, "10 eV": 0.334, "12 eV": 0.985, "15 eV": 2.59, "20 eV": 5.94, "30 eV": 10.7, "50 eV": 14.8, "70 eV": 15.7, "100 eV": 15.4, "200 eV": 12.5, "500 eV": 7.54, "1000 eV": 4.63}, "its_peak": {"eV": 76, "Å²": 15.7}, "BEB_rate_coefficient_for_Maxwellian_electrons_m³_per_s": {"kT = 2 eV": 5.7e-16, "kT = 3 eV": 3.8e-15, "kT = 5 eV": 2.2e-14, "kT = 10 eV": 1.1e-13}, "agreement": "Its first level, at 7.83 eV, is 2% above ωB97M-V's vertical ionisation energy. Its peak is 14% above that on Hartree–Fock's levels, and its rate at kT = 3 eV is 22% above theirs."}, "in_ωB97M-V": {"dipole_moment_D": 1.64, "mean_polarisability_Å³": 13.1}, "atoms_in_ωB97X-D3(BJ)_Å": "In 0.000 0.000 0.000; H -1.433 0.825 -0.610; C 1.477 -3.168 0.309; C 0.455 -2.696 1.343; C 1.131 -2.106 2.579; O -0.463 -1.785 0.777; H 0.964 -3.571 -0.578; H 2.113 -2.323 -0.011; H 2.136 -3.951 0.718; H -0.138 -3.574 1.663; H 0.374 -1.758 3.299; H 1.762 -1.244 2.294; H 1.777 -2.845 3.081", "run_times": ["ωB97X-D3(BJ) relaxations of a neutral species, with its vibrations, and its single points in four functionals and with spin–orbit coupling, and its ions at that structure, its Hartree–Fock orbitals and its dipole in small fields, in PySCF (13 atoms): 548 s on 8 vCPUs (AMD EPYC).", "ωB97X-D3(BJ) single points of a neutral and its cation, with the neutral's Hartree–Fock orbitals and G0W0 levels, in PySCF (13 atoms): 129 s on 4 vCPUs (AMD EPYC)."]}